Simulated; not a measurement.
{"formula": "IrCu2Zn6", "space_group": "P-3m1", "property": "Mössbauer parameters", "of": {"nucleus": "193Ir"}, "method": {"name": "r²SCAN", "program": "dft", "known_error": "These runs use's own PAW data, which differ from the ground state's."}, "notes": ["Spin–orbit coupling is left out, which can move the gradients at and beside Ir. In our tests it moved some heavy elements' by next to nothing, and Bi's in Bi₂Se₃ by over half."], "structure": {"cell": {"a": 4.184, "c": 7.889}, "sites": [["Ir", "1a", 0, 0, 0], ["Cu", "2d", "1/3", "2/3", 0.2051], ["Zn", "2c", 0, 0, 0.3271], ["Zn", "2d", "1/3", "2/3", 0.5351], ["Zn", "2d", "1/3", "2/3", 0.8807]], "relaxed_in": "r²SCAN", "starting_structure": "a calculated one from the Alexandria database"}, "values": {"sites": {"Ir": {"isomer_shift_mm_per_s": -0.67, "quadrupole_splitting_mm_per_s": -1.54, "Vzz_1e21_V_per_m2": -9.98, "asymmetry": 0, "Vzz_axis": "along c (towards a neighbouring Zn)"}}}, "ground_state": {"method": "r²SCAN", "program": "dft", "energy_above_hull_meV_per_atom": 89, "magnetic_order": "none"}, "notes_on_the_results": {"notes": ["The parameters are for atoms at rest. Velocities are for the γ ray of 73 keV. The splitting has the sign of eQVzz, for the ground level's tabulated quadrupole moment Q of +751 mb (Stone, IAEA, INDC(NDS)-0833, 2021).", "By Löwdin's projections in the DFT code, Ir's d orbitals hold 8.64 electrons, and dxy + dx²−y² − (dxz + dyz)/2 − dz² is +0.01, with z along the axis of Vzz. These counts move charge from anions to cations, so they compare only between sites with like neighbours, and to about 0.03 electron. A positive imbalance makes Vzz more positive, but uneven p orbitals, which aren't counted, often outweigh it.", "The isomer shift is against Ir metal, from the density at the nucleus by a straight line that is fitted to the measured shifts of 7 sites. So few sites make the known error itself unsure, and five of them are complex ions, which we calculated in salts of our own choice."]}, "run_times": {"this_property": ["r²SCAN single point with electric field gradients (9 atoms, 4,400 k-points): 1.8 min on 4 vCPUs (Intel Xeon).", "r²SCAN single point with electric field gradients on a coarser k-mesh as a check (9 atoms, 1,800 k-points): 51 s on 4 vCPUs (Intel Xeon).", "r²SCAN single point (9 atoms, 972 k-points): 32 s on 4 vCPUs (AMD EPYC).", "Together these used 13 vCPU-minutes."]}}